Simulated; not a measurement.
{"formula": "Hf4SnSi", "space_group": "P4/mcc", "property": "electric field gradients and quadrupole couplings", "method": {"name": "r²SCAN", "program": "dft", "known_error": "In our tests on 74 crystals, 83 quadrupole couplings of various elements lay typically 10% from the measured ones, and within 25% four times in five, though small ones can be far off."}, "notes": ["The gradients are for atoms at rest. Vzz is the tensor's principal value of largest size. A coupling is the size of eQVzz/h, for the isotope's tabulated quadrupole moment Q (Stone, IAEA, INDC(NDS)-0833, 2021).", "Spin–orbit coupling is left out, which can move the gradients at and beside Hf and Sn. In our tests it moved some heavy elements' by next to nothing, and Bi's in Bi₂Se₃ by over half."], "caution": "Some of these results are doubtful; see the notes after them.", "values": {"sites": {"Hf": {"Vzz_1e21_V_per_m2": -5.8, "asymmetry": 0.65, "Vzz_axis": "along c", "isotope": "177Hf", "quadrupole_coupling_size_MHz": 472, "highest_NQR_line_MHz": 96.8}, "Sn": {"Vzz_1e21_V_per_m2": 15.9, "asymmetry": 0.0}, "Si": {"Vzz_1e21_V_per_m2": 4.77, "asymmetry": 0.0}}}, "structure": {"cell": {"a": 6.71, "c": 5.411}, "sites": [["Hf", "8m", 0.1665, 0.3589, 0], ["Sn", "2a", 0, 0, 0.25], ["Si", "2c", 0.5, 0.5, 0.25]], "relaxed_in": "r²SCAN", "starting_structure": "a calculated one from the Alexandria database"}, "ground_state": {"method": "r²SCAN", "program": "dft", "energy_above_hull_meV_per_atom": 61, "magnetic_order": "none"}, "notes_on_the_results": {"notes": ["At Sn and Si, a coarser mesh of k-points may change the gradient by up to a quarter, or by 0.04 × 10²¹ V/m² where it is small."]}, "run_times": {"this_property": ["r²SCAN single point with electric field gradients (12 atoms, 768 k-points): 9 s on 16 vCPUs (AMD EPYC).", "r²SCAN single point with electric field gradients (12 atoms, 360 k-points): 44 s on 4 vCPUs (Intel Xeon).", "Together these used 5.3 vCPU-minutes."]}}